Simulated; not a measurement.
{"formula": "Ba2CrO4", "space_group": "P2_1/c", "property": "magnetic ordering temperature, exchange couplings and magnons", "method": {"name": "r²SCAN+U (U = 1 eV on Cr) fit to collinear orders' energies, with a classical Monte Carlo", "program": "The DFT code and UppASD 6.0.2", "known_error": "On oxides and fluorides with a U it was mostly too low, and came within a quarter of the measured ordering temperature for 7 of 9 in our first test but only 1 of 11 in a second, where it gave 0.1 to 2 times the measured one, and it was far too high for a ferromagnetic iodide."}, "notes": ["These values belong to the calculated collinear order, which may well not be the real one, and another order would have others.", "The couplings are from the energies of collinear orders, with the relaxed crystal held. 14 runs were made, in cells of up to 56 atoms. The k-meshes have 12 to 24 points.", "The model leaves out anisotropy, which can hold a collinear order against a small gain.", "The Curie–Weiss temperature is much rougher than an ordering temperature, and can have the wrong sign where couplings compete.", "A coupling's neighbours are the number of such pairs that an atom of its first site has, on average.", "With the same couplings, quantum spins S would have mean-field and Curie–Weiss temperatures (S + 1)/S times as large as these classical ones.", "With a U the couplings and magnons may still be too strong. Classical spins order too low, which can hide that in the temperature.", "The remaining notes are on the crystal's structure and ground state.", "In our tests on oxides, the gap in r²SCAN with a U missed measured ones by 0.5 eV on average, and was about as often too wide as too narrow.", "r²SCAN+U can choose the wrong magnetic order, or give one to a crystal that really has none.", "With a U, an order of the d orbitals can distort a crystal far more than it really does."], "caution": "Some of these results are doubtful; see the notes after them.", "structure": {"cell": {"a": 5.972, "b": 7.636, "c": 11.801, "beta": 117.61}, "sites": [["Ba", "4e", 0.0358, 0.0023, 0.3035], ["Ba", "4e", 0.3156, 0.1533, 0.0742], ["Cr", "4e", 0.3367, 0.7184, 0.0803], ["O", "4e", 0.1477, 0.678, 0.6404], ["O", "4e", 0.2198, 0.6847, 0.4246], ["O", "4e", 0.2992, 0.0089, 0.5758], ["O", "4e", 0.3451, 0.217, 0.8346]], "relaxed_in": "r²SCAN+U (U = 1 eV on Cr)", "starting_structure": "a measured one from the Crystallography Open Database"}, "values": {"curie_temperature_K": null, "mean_field_temperature_K": null, "curie_weiss_temperature_K": -1.9, "model_keeps_the_order": false, "magnon_bandwidth_meV": null, "mean_spins_with_what_they_induce_μB": {"Cr": 2.0}, "chief_couplings": [{"pair": "Cr–Cr", "distance_Å": 4.69, "neighbours": 1, "spins": "half opposed", "J_meV": -0.05}, {"pair": "Cr–Cr", "distance_Å": 4.88, "neighbours": 1, "spins": "half opposed", "J_meV": -0.1}, {"pair": "Cr–Cr", "distance_Å": 5.21, "neighbours": 2, "spins": "half opposed", "J_meV": -0.04}, {"pair": "Cr–Cr", "distance_Å": 5.41, "neighbours": 1, "spins": "half opposed", "J_meV": 0.18}, {"pair": "Cr–Cr", "distance_Å": 5.59, "neighbours": 1, "spins": "half opposed", "J_meV": -0.37}, {"pair": "Cr–Cr", "distance_Å": 5.97, "neighbours": 2, "spins": "parallel", "J_meV": -0.03}]}, "ground_state": {"method": "r²SCAN+U", "program": "dft", "energy_above_hull_meV_per_atom": 0, "magnetic_order": "ferrimagnetic", "kind_of_order_is_decided_in_this_method": false}, "notes_on_the_results": {"notes": ["They are fitted to E = −Σ J e·e over pairs of unit vectors, so a positive J favours parallel spins. There are 7 couplings, out to 6.0 Å, which take in those of longer bonds. Of the couplings, 1 is too small to tell from none, and taken as none. The fit misses the energies by 0.01 meV per spin, where those energies span 0.69 meV per spin. One of the orders lies 0.40 meV per spin below the calculated order.", "All of one atom's couplings add up to: Cr −0.06 meV. In such a sum each counts as positive where it favours this order. In the model, parallel spins lie 0.21 meV per spin above this order, with the structure held.", "Cooled in UppASD, the model ends in another collinear order, 0.40 meV per spin below this order. In that state the Cr–Cr pairs at 5.41 Å that are opposed in this order have a mean cosine of +1.00, and the Cr–Cr pairs at 5.59 Å that are parallel in this order have a mean cosine of −1.00.", "In a classical Monte Carlo (UppASD) the cooled state orders at 1.5 K, against 2.9 K in mean field. Since that state isn't the collinear order that was calculated, neither of its temperatures is given as a value. In a ferrimagnet the Curie–Weiss temperature describes only the susceptibility far above the transition, and says little about the transition itself.", "The remaining notes are on the crystal's structure and ground state.", "The crystal's relaxation began in space group Pna2_1 with 28 atoms in the primitive cell, and didn't keep that symmetry.", "The magnetic order is undecided, since the lowest states are too close to rank with confidence."]}, "run_times": {"this_property": ["r²SCAN+U single point, 14 runs (spin-polarised): from 18 s (28 atoms, 24 k-points) to 46 s (56 atoms, 12 k-points) on 16 vCPUs (AMD EPYC), summing to 7.2 min.", "UppASD, classical Heisenberg Monte Carlo temperature scan with the model's ground state (4 spins and 16 couplings per cell, supercells of some thousands of spins): 33 s on 16 vCPUs (AMD EPYC).", "Together these used 2.1 vCPU-hours."]}}